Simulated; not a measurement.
{"title": "Solution and diffusion of C in amorphous Ti₄₂C₁₇N₄₁", "host": "amorphous Ti₄₂C₁₇N₄₁", "guest": "C", "method": "Plane-wave PAW DFT in VASP 6.6.1, as means over periodic cells of 100 to 120 atoms that learned potentials quenched. The learned potential PET-MAD-S 1.6 mapped the guest's sites and hops. r²SCAN chose among them, and relaxed the lowest site and the highest saddle. PBEsol and RPBE are single points on those structures, scaled to their own volumes of the host, and may themselves prefer others. The searches, relaxations and vibrations used 400 eV, the k-point (¼, ¼, ¼), Gaussian smearing of 0.15 eV and, for most elements, cheaper PAW files. The final single points used 500 eV, a shifted 2×2×2 mesh and smearing of 0.1 eV, extrapolated to none, with the files C_GW_new, N_GW_new, Ti_sv. Atoms were moved without spin. r²SCAN's final run was repeated from starting moments for the glass alone, and for another structure if that or a rough test of its own gained over 0.01 eV. The lower counts, and the other methods have no spin. r²SCAN favours moments, so a few μB in a cell needn't mean that the real glass is magnetic. The potential's own forces on the glass alone were subtracted from it, and we added weak springs against the glass's rearrangements, which it puts too low. Sites and tops were ranked by DFT's single points, less the potential's estimate of their further relaxation, and it also chose the steps of DFT's relaxations. The highest saddle was converged on DFT's forces, has a negative curvature along its mode, and was relaxed to both sides. The energies of the other sites and tops are r²SCAN's single points at structures that the potential relaxed, and so are too high, and can lie over the converged saddle. The chain's neighbours and jumps are all the potential's, and its sample of places is spread evenly over the potential's ranking.", "lab_check": "This sort of case hasn't been checked against measurements. For H in metallic glasses, the same calculation mostly gave barriers that were too high, by 30 to 80%, and too low a D.", "known_errors": "Six cells with H, O or F were repeated in r²SCAN in four ways: on a 3×3×3 mesh, at 600 eV with more exact PAW files, relaxed on the final settings, and in a second program (our DFT code). The activation energy of diffusion moved by at most 0.08 eV or 6%, and the solution energy by at most 0.03 eV or 14% for H, and 0.11 eV or 3% for O and F. The search can err by more. A harder map, from another seed, changed neither energy in three cells with H. In six with O or F it left the solution energy alone, and changed the activation energy by −7 to +3%, or once by −13% through a fall of the glass's own. In three with Cl it moved the solution energy by −0.9 to +0.2 eV (up to 70%), and the activation energy by −8 to +39%. Relaxing four more sites in DFT gave a lower total energy in 2 of 12 cells with O or F, by 8 and 24% of the activation energy, perhaps through falls of the glass's own. No other guest had these tests. They came before a further search, with the guest in each host atom's place, which a cell names if it had it. Between the cells of one glass, the activation energy of diffusion has a standard deviation of about 15%. The solution energy's is 0.06 eV for H in alloys and 0.2 eV in nitrides and carbides (of a typical 0.4 eV), 0.2 to 0.3 eV for N, O and F (about 10%), 0.3 to 0.4 eV for B, C and Cl (35 to 50%), and 0.2, 0.45 and 0.7 eV for He, S and Ar (about 20%). Br's is 0.7 eV, as large as its typical value. A smaller difference between two hosts may be chance.", "the_host": {"cells": "3 periodic cells with no surface, chosen from four or five for a low energy and no strong Bragg peak, though so small a cell can be partly ordered or demixed. Learned potentials quenched them from the melt (NEP89, under 1 GPa, at about 100 K/ps; PET-MAD-S 1.6 at about 800 K/ps), with springs to keep hot anions from pairing. The learned PET-MAD-S 1.6 annealed each briefly and kept whichever of 380 or more local disturbances, swaps of unlike atoms among them, lowered it, and r²SCAN relaxed it to about zero stress, in our DFT code, which also gave its density and modulus. Such a glass can still settle further, and a deposited film can be more porous, less pure or crystalline.", "atoms_in_a_cell": {"C": 20, "N": 50, "Ti": 50}, "density_g_cm3": 4.28, "rough_bulk_modulus_GPa": 150.0}, "definitions": "The guest is one added, neutral atom in a cell of fixed size. No atom is taken out, so a slow reaction with the film could end lower. Its solution energy is that of the lowest site found, over the glass and one atom's share of diamond, in the same method. The activation energy of permeation is that of the highest saddle on the lowest chain of hops found that repeats without end, in whichever direction is easiest, from the same zero, and can be negative. That of diffusion is the difference of the two. Both are for a dilute guest that has found the lowest site, with no pores, surfaces or other guests, and none of the three includes vibrations. A chain restores the glass once in each period, so any easier way that leaves it changed, as by trading places with its atoms, is missed. Sites at which the potential shows that the glass has had a fall of its own aren't used. Where DFT still finds that the glass's moves at the site or the saddle lower it without the guest, that energy counts from the lower glass. The guest's own damage can hide such a fall, and none is taken out of the total energies of the chain and the other places. Vibrations are the guest's own, harmonic, with the host held, and at the saddle the two highest count. All three can be real there, since the unstable mode also moves the host. A zero-point term is to be added to its energy. D can be off by several orders of magnitude, and by most when cold. It's the chain's mean squared jump times the quantum harmonic rate from the lowest site over the highest saddle, with no tunnelling, no other sites filled and no other saddles. Its mean over the cells is geometric. A partial volume comes from the rise in pressure and the host's rough bulk modulus, and so does the estimated change at a relaxed volume, which isn't included in any value. Neighbours are at most 15% farther than the nearest atom, or 28% once each distance is divided by the sum of the two covalent radii. atoms_near gives the x, y and z from the guest, in Å, of the atoms within 3.4 Å. Charges are Bader's.", "means_over_the_cells": {"solution_energy_eV": {"r²SCAN": 0.1, "PBEsol": 0.28, "RPBE": 0.18}, "activation_energy_of_permeation_eV": {"r²SCAN": 3.26, "PBEsol": 3.18, "RPBE": 3.12}, "activation_energy_of_diffusion_eV": {"r²SCAN": 3.16, "PBEsol": 2.9, "RPBE": 2.94}, "zero-point_terms_eV": {"r²SCAN": {"activation_energy_of_diffusion": -0.04}}, "log10_of_D_in_m²_per_s": {"25 °C": {"r²SCAN": -59.8, "PBEsol": -55.4, "RPBE": -56.0, "spread": 4.4}, "100 °C": {"r²SCAN": -49.1, "PBEsol": -45.6, "RPBE": -46.1, "spread": 3.5}, "400 °C": {"r²SCAN": -30.2, "PBEsol": -28.3, "RPBE": -28.6, "spread": 2.0}}}, "methods_agree_on_the_sign_of": {"solution_energy": true, "activation_energy_of_permeation": true}, "methods'_spread_as_a_%_of_the_activation_energy_of_diffusion": 8, "by_cell": {"cell 1": {"search": "On the potential, 220 starts, 100 shakes of the lower sites and 856 rough paths gave sites at 169 places over 1 Å apart, and 86 saddles. No saddles were found to join 27 of the paths that were refined, which count by their highest points. In its further search for the lowest site, 1758 starts had the guest in a host atom's place, and that atom in a hole beside it.", "solution_energy_eV": {"r²SCAN": 0.08, "PBEsol": -0.06, "RPBE": 0.07}, "activation_energy_of_permeation_eV": {"r²SCAN": 3.27, "PBEsol": 3.5, "RPBE": 3.23}, "activation_energy_of_diffusion_eV": {"r²SCAN": 3.2, "PBEsol": 3.56, "RPBE": 3.16}, "r²SCAN": {"lowest_site": {"neighbours_Å": "C 1.41, C 1.45, Ti 2.05, Ti 2.57", "charge_e": -0.63, "cell's_moment_μB": {"with_the_guest": 0.0, "glass_alone": 0.0}, "wavenumbers_per_cm": "348, 670, 1038", "partial_volume_Å³": 4.8, "estimated_change_at_a_relaxed_volume_eV": 0.0, "host's_largest_move_Å": "C 1.63", "without_the_guest": "the glass relaxes to another state, at -0.15 eV on the searches' settings", "atoms_near": "C -1.38 0.07 -0.24; C 0.85 -1.13 0.33; Ti 1.42 1.18 0.89; C -2.18 -1.04 -0.77; Ti 1.76 -1.08 -1.53; C 0.63 -2.26 1.15; Ti -1.56 -1.72 1.21; Ti -1.62 1.78 1.10; N 0.01 1.53 2.41; N 2.81 0.59 -0.52; N -0.20 -2.17 -1.97; C -1.48 -2.13 -1.48; N 1.39 0.33 -2.86; Ti -0.14 1.64 -2.85; N 2.50 0.23 2.20"}, "highest_saddle": {"neighbours_Å": "N 2.03, Ti 2.05, Ti 2.08, Ti 2.10, Ti 2.21, N 2.27, Ti 2.30", "charge_e": -1.25, "cell's_moment_μB": {"with_the_guest": 0.0, "glass_alone": 0.0}, "wavenumbers_per_cm": "177i, 547, 651", "partial_volume_Å³": 6.3, "estimated_change_at_a_relaxed_volume_eV": -0.01, "host's_largest_move_Å": "N 0.96", "without_the_guest": "the glass relaxes back", "atoms_near": "N 0.71 -1.61 -1.02; Ti -1.29 0.46 -1.53; Ti 1.50 1.26 -0.69; Ti -0.78 -1.91 0.38; Ti 1.20 0.00 1.86; N 0.65 1.77 1.26; Ti -1.48 1.10 1.38; N -2.55 -0.90 -0.15; N 0.82 -2.14 1.68; N 0.43 1.63 -2.32; N -2.19 1.89 -0.29; N 2.82 -0.23 0.70; Ti 2.21 -2.18 0.36; N -0.23 0.01 3.28"}, "total_energies_over_the_lowest_site's_on_the_searches'_settings_eV": {"an_even_sample_of_the_places": [["2 C, 1 N, 2 Ti", 0.73], ["1 N, 3 Ti", 2.06], ["1 C, 1 N, 3 Ti", 2.01], ["1 N, 5 Ti", 2.63], ["2 N, 5 Ti", 2.68], ["1 N, 4 Ti", 3.0], ["1 C, 1 N, 3 Ti", 3.08], ["1 N, 5 Ti", 3.34], ["2 N, 4 Ti", 3.7], ["2 N, 3 Ti", 4.69]], "one_period_of_the_chain": [{"from": "1 N, 3 Ti", "site_eV": 2.06, "jump_Å": 1.8, "through": "2 N, 5 Ti", "converged_saddle_eV": 3.5}, {"from": "5 Ti", "site_eV": 3.51, "jump_Å": 0.4, "through": "1 N, 5 Ti", "top_eV": 3.62}, {"from": "1 N, 5 Ti", "site_eV": 2.64, "jump_Å": 0.3, "through": "1 N, 5 Ti", "top_eV": 2.6}, {"from": "1 N, 4 Ti", "site_eV": 2.44, "jump_Å": 1.3, "through": "1 N, 4 Ti", "top_eV": 3.74}, {"from": "1 N, 4 Ti", "site_eV": 3.12, "jump_Å": 0.8, "through": "1 N, 4 Ti", "top_eV": 3.15}, {"from": "1 N, 4 Ti", "site_eV": 2.03, "jump_Å": 0.7, "through": "1 N, 4 Ti", "top_eV": 2.44}, {"from": "1 C, 1 N, 4 Ti", "site_eV": 1.97, "jump_Å": 2.1, "through": "1 N, 3 Ti", "rough_path's_top_eV": 3.77}, {"from": "1 C, 4 Ti", "site_eV": 0.66, "jump_Å": 2.5, "through": "1 C, 2 Ti", "rough_path's_top_eV": 3.07}, {"from": "1 C, 1 N, 3 Ti", "site_eV": 2.06, "jump_Å": 2.0, "through": "1 N, 2 Ti", "rough_path's_top_eV": 3.12}, {"from": "1 N, 3 Ti", "site_eV": 2.37, "jump_Å": 0.7, "saddle": "none on the potential"}, {"from": "1 N, 2 Ti", "site_eV": 2.73, "jump_Å": 1.8, "through": "1 C, 2 Ti", "top_eV": 3.46}, {"from": "1 C, 1 N, 3 Ti", "site_eV": 1.53, "jump_Å": 0.7, "through": "1 C, 1 N, 3 Ti", "top_eV": 1.85}, {"from": "2 C, 1 N, 2 Ti", "site_eV": 0.73, "jump_Å": 0.7, "through": "2 C, 3 Ti", "top_eV": 1.54}, {"from": "2 C, 3 Ti", "site_eV": 1.15, "jump_Å": 1.3, "through": "1 C, 3 Ti", "top_eV": 2.1}, {"from": "2 C, 4 Ti", "site_eV": 0.49, "jump_Å": 0.0, "saddle": "none on the potential"}, {"from": "2 C, 4 Ti", "site_eV": 0.51, "jump_Å": 2.3, "through": "1 C, 4 Ti", "rough_path's_top_eV": 1.53}, {"from": "1 C, 4 Ti", "site_eV": 1.59, "jump_Å": 0.5, "through": "1 C, 4 Ti", "top_eV": 1.59}, {"from": "2 C, 4 Ti", "site_eV": 1.22, "jump_Å": 1.3, "through": "2 C, 3 Ti", "top_eV": 2.35}, {"from": "2 C, 3 Ti", "site_eV": 2.33, "jump_Å": 0.6, "through": "2 C, 3 Ti", "top_eV": 2.33}, {"from": "3 C, 3 Ti", "site_eV": 1.75, "jump_Å": 0.3, "through": "3 C, 3 Ti", "top_eV": 1.87}, {"from": "3 C, 3 Ti", "site_eV": 1.84, "jump_Å": 0.4, "through": "2 C, 3 Ti", "top_eV": 2.15}, {"from": "2 C, 3 Ti", "site_eV": 2.18, "jump_Å": 1.2, "through": "2 C, 3 Ti", "rough_path's_top_eV": 2.16}, {"from": "1 C, 1 N, 2 Ti", "site_eV": 1.6, "jump_Å": 0.8, "through": "1 C, 1 N, 2 Ti", "top_eV": 1.67}, {"from": "2 C, 1 N, 3 Ti", "site_eV": 1.26, "jump_Å": 1.5, "through": "2 C, 1 N, 3 Ti", "top_eV": 2.3}, {"from": "2 C, 1 N, 1 Ti", "site_eV": 0.81, "jump_Å": 0.7, "through": "1 C, 1 N, 2 Ti", "top_eV": 2.8}, {"from": "1 C, 1 N, 2 Ti", "site_eV": 1.99, "jump_Å": 0.7, "through": "1 C, 4 Ti", "top_eV": 3.22}, {"from": "1 C, 4 Ti", "site_eV": 2.55, "jump_Å": 0.5, "through": "1 C, 4 Ti", "top_eV": 3.22}, {"from": "2 C, 4 Ti", "site_eV": 2.81, "jump_Å": 0.5, "through": "2 C, 4 Ti", "top_eV": 2.84}, {"from": "2 C, 3 Ti", "site_eV": 2.63, "jump_Å": 1.5, "through": "1 C, 4 Ti", "top_eV": 3.14}, {"from": "1 C, 5 Ti", "site_eV": 2.47, "jump_Å": 1.6, "through": "1 C, 3 Ti", "rough_path's_top_eV": 3.19}, {"from": "1 C, 1 N, 3 Ti", "site_eV": 2.09, "jump_Å": 2.6, "through": "1 C, 3 Ti", "rough_path's_top_eV": 3.39}]}}}, "cell 2": {"search": "On the potential, 220 starts, 100 shakes of the lower sites and 872 rough paths gave sites at 172 places over 1 Å apart, and 98 saddles. No saddles were found to join 34 of the paths that were refined, which count by their highest points. In its further search for the lowest site, 1773 starts had the guest in a host atom's place, and that atom in a hole beside it.", "solution_energy_eV": {"r²SCAN": -0.15, "PBEsol": -0.01, "RPBE": -0.05}, "activation_energy_of_permeation_eV": {"r²SCAN": 3.43, "PBEsol": 3.25, "RPBE": 3.18}, "activation_energy_of_diffusion_eV": {"r²SCAN": 3.58, "PBEsol": 3.26, "RPBE": 3.23}, "r²SCAN": {"lowest_site": {"neighbours_Å": "N 1.33, C 1.45, Ti 2.11, Ti 2.38, Ti 2.60, Ti 2.67", "charge_e": 0.02, "cell's_moment_μB": {"with_the_guest": 0.0, "glass_alone": 0.0}, "wavenumbers_per_cm": "358, 596, 1097", "partial_volume_Å³": 2.1, "estimated_change_at_a_relaxed_volume_eV": 0.0, "host's_largest_move_Å": "N 1.66", "without_the_guest": "the glass relaxes to another state, at +0.08 eV on the searches' settings", "atoms_near": "N 0.94 -0.42 -0.83; C -1.37 0.42 -0.17; Ti -0.29 1.24 1.68; Ti 0.93 -1.48 1.62; Ti -1.82 -1.41 1.21; Ti -0.99 1.87 -1.63; N -0.41 -2.74 0.51; Ti 2.42 -1.45 -1.29; N 1.16 2.62 1.29; N -1.73 0.13 2.68; C 1.24 0.51 2.95; Ti -2.80 -0.47 -1.67; Ti -3.04 1.04 0.97; N -1.49 -1.70 -2.53"}, "highest_saddle": {"neighbours_Å": "C 1.36, Ti 2.00, Ti 2.01, Ti 2.22", "charge_e": -0.64, "cell's_moment_μB": {"with_the_guest": 0.0, "glass_alone": 0.0}, "wavenumbers_per_cm": "131, 576, 1054", "partial_volume_Å³": 11.3, "estimated_change_at_a_relaxed_volume_eV": -0.02, "host's_largest_move_Å": "C 0.46", "without_the_guest": "the glass relaxes to another state, at -0.03 eV on the searches' settings", "atoms_near": "C -0.90 0.61 0.82; C 1.54 0.56 -1.06; Ti 0.66 -1.68 -0.86; Ti 1.19 0.92 1.33; Ti -1.77 0.57 -1.21; N -0.67 -1.02 -2.19; C -2.31 0.76 0.85; C 1.96 1.84 -0.46; N -0.63 -2.68 0.31; C 2.00 -1.68 0.98; Ti 0.10 -1.92 2.05; C 2.24 -0.50 -1.77; N -0.71 1.68 -2.65; Ti 0.74 0.20 -3.13; N 0.97 -0.28 3.06; Ti -1.34 1.80 2.47"}, "total_energies_over_the_lowest_site's_on_the_searches'_settings_eV": {"an_even_sample_of_the_places": [["1 N, 3 Ti", 1.16], ["2 N, 4 Ti", 2.28], ["1 C, 1 N, 4 Ti", 2.49], ["1 C, 1 N, 2 Ti", 3.21], ["1 N, 4 Ti", 2.82], ["1 C, 2 N, 4 Ti", 3.25], ["1 N, 2 Ti", 3.71], ["2 N, 4 Ti", 3.47], ["1 N, 4 Ti", 3.66], ["1 C, 1 N, 3 Ti", 4.43]], "one_period_of_the_chain": [{"from": "1 C, 4 Ti", "site_eV": 2.69, "jump_Å": 1.3, "through": "1 C, 3 Ti", "converged_saddle_eV": 3.54}, {"from": "2 C, 3 Ti", "site_eV": 3.0, "jump_Å": 0.3, "through": "2 C, 4 Ti", "top_eV": 3.35}, {"from": "2 C, 1 N, 4 Ti", "site_eV": 3.0, "jump_Å": 0.4, "through": "1 C, 1 N, 4 Ti", "top_eV": 3.63}, {"from": "1 C, 1 N, 4 Ti", "site_eV": 3.35, "jump_Å": 0.3, "through": "1 C, 1 N, 4 Ti", "converged_saddle_eV": 3.47}, {"from": "1 C, 1 N, 4 Ti", "site_eV": 3.67, "jump_Å": 0.8, "through": "1 C, 1 N, 4 Ti", "top_eV": 3.7}, {"from": "2 C, 1 N, 3 Ti", "site_eV": 3.33, "jump_Å": 0.9, "through": "2 C, 3 Ti", "top_eV": 3.67}, {"from": "2 C, 3 Ti", "site_eV": 2.86, "jump_Å": 2.3, "through": "1 C, 2 Ti", "rough_path's_top_eV": 3.99}, {"from": "1 C, 5 Ti", "site_eV": 1.41, "jump_Å": 0.8, "through": "1 C, 4 Ti", "top_eV": 3.47}, {"from": "1 C, 4 Ti", "site_eV": 2.85, "jump_Å": 1.2, "through": "1 C, 4 Ti", "top_eV": 2.93}, {"from": "1 C, 4 Ti", "site_eV": 1.73, "jump_Å": 0.2, "through": "1 C, 4 Ti", "top_eV": 2.16}, {"from": "1 C, 1 N, 4 Ti", "site_eV": 1.42, "jump_Å": 2.7, "through": "1 N, 4 Ti", "rough_path's_top_eV": 3.25}, {"from": "1 N, 5 Ti", "site_eV": 1.85, "jump_Å": 0.9, "through": "1 N, 5 Ti", "top_eV": 3.11}, {"from": "5 Ti", "site_eV": 2.93, "jump_Å": 0.3, "through": "4 Ti", "top_eV": 2.96}, {"from": "4 Ti", "site_eV": 3.02, "jump_Å": 1.4, "through": "1 N, 4 Ti", "top_eV": 3.38}, {"from": "1 N, 4 Ti", "site_eV": 2.16, "jump_Å": 0.8, "through": "1 N, 5 Ti", "top_eV": 2.66}, {"from": "1 C, 1 N, 4 Ti", "site_eV": 2.41, "jump_Å": 2.0, "through": "1 C, 4 Ti", "top_eV": 3.14}, {"from": "2 C, 4 Ti", "site_eV": 1.97, "jump_Å": 1.0, "through": "1 C, 4 Ti", "top_eV": 3.23}, {"from": "1 C, 3 Ti", "site_eV": 1.9, "jump_Å": 1.0, "saddle": "none on the potential"}, {"from": "1 C, 3 Ti", "site_eV": 1.91, "jump_Å": 0.1, "through": "1 C, 3 Ti", "top_eV": 1.93}, {"from": "1 C, 3 Ti", "site_eV": 1.8, "jump_Å": 0.2, "through": "1 C, 3 Ti", "top_eV": 2.02}, {"from": "1 C, 3 Ti", "site_eV": 2.01, "jump_Å": 0.3, "through": "1 C, 3 Ti", "rough_path's_top_eV": 2.43}, {"from": "1 C, 1 N, 3 Ti", "site_eV": 1.54, "jump_Å": 2.4, "through": "1 C, 2 Ti", "rough_path's_top_eV": 3.11}, {"from": "1 C, 1 N, 4 Ti", "site_eV": 1.8, "jump_Å": 1.1, "through": "1 C, 1 N, 2 Ti", "top_eV": 2.92}, {"from": "1 C, 1 N, 3 Ti", "site_eV": 2.64, "jump_Å": 1.3, "through": "1 C, 3 Ti", "rough_path's_top_eV": 3.16}, {"from": "1 C, 4 Ti", "site_eV": 2.04, "jump_Å": 0.3, "through": "1 C, 3 Ti", "top_eV": 2.86}, {"from": "2 C, 4 Ti", "site_eV": 2.06, "jump_Å": 0.8, "through": "1 C, 4 Ti", "rough_path's_top_eV": 2.9}]}}}, "cell 3": {"search": "On the potential, 220 starts, 100 shakes of the lower sites and 690 rough paths gave sites at 163 places over 1 Å apart, and 38 saddles. No saddles were found to join 31 of the paths that were refined, which count by their highest points. In its further search for the lowest site, 1813 starts had the guest in a host atom's place, and that atom in a hole beside it.", "solution_energy_eV": {"r²SCAN": 0.37, "PBEsol": 0.9, "RPBE": 0.52}, "activation_energy_of_permeation_eV": {"r²SCAN": 3.08, "PBEsol": 2.78, "RPBE": 2.94}, "activation_energy_of_diffusion_eV": {"r²SCAN": 2.71, "PBEsol": 1.88, "RPBE": 2.42}, "r²SCAN": {"lowest_site": {"neighbours_Å": "C 1.32, Ti 2.12, Ti 2.13, Ti 2.14, Ti 2.29", "charge_e": -1.25, "cell's_moment_μB": {"with_the_guest": 0.0, "glass_alone": 0.0}, "wavenumbers_per_cm": "390, 593, 1132", "partial_volume_Å³": 10.5, "estimated_change_at_a_relaxed_volume_eV": -0.04, "host's_largest_move_Å": "N 2.63", "without_the_guest": "the glass relaxes to another state, at +0.81 eV on the searches' settings", "atoms_near": "C -0.64 0.61 0.98; Ti -0.84 -1.49 -1.25; Ti 1.42 0.52 1.50; Ti 1.65 -0.33 -1.33; Ti -1.79 1.25 -0.69; N 1.13 -1.41 2.21; N 1.46 1.33 -2.11; N 1.33 -2.45 -0.87; N 2.95 0.08 0.01; C -2.65 -0.68 -1.16; N 0.38 -0.89 -2.85; N 1.46 2.53 0.77; N -1.06 -2.93 0.26; Ti 0.79 -2.90 0.92; Ti -0.25 1.14 -3.04; Ti -1.09 2.17 2.24; N -0.87 2.60 -1.85; C -2.24 -0.09 -2.44"}, "highest_saddle": {"neighbours_Å": "N 1.37, Ti 2.12, Ti 2.16, Ti 2.68", "charge_e": 0.01, "cell's_moment_μB": {"with_the_guest": 0.0, "glass_alone": 0.0}, "wavenumbers_per_cm": "35i, 594, 762", "partial_volume_Å³": 2.1, "estimated_change_at_a_relaxed_volume_eV": 0.0, "host's_largest_move_Å": "C 0.26", "without_the_guest": "the glass relaxes back", "atoms_near": "N -0.20 0.76 -1.12; N -0.65 0.91 1.57; Ti -2.03 0.61 -0.14; Ti 1.91 0.75 -0.68; Ti -1.08 -1.05 2.22; N 1.71 -1.45 -1.53; N -2.51 -1.04 0.85; C 2.48 -1.50 -0.47; Ti 1.04 1.52 2.34; N 1.87 2.29 0.54; Ti 0.66 -0.49 -2.94"}, "total_energies_over_the_lowest_site's_on_the_searches'_settings_eV": {"an_even_sample_of_the_places": [["1 C, 1 N, 3 Ti", 1.3], ["2 N, 5 Ti", 1.21], ["1 N, 5 Ti", 2.01], ["1 N, 5 Ti", 2.51], ["1 N, 4 Ti", 2.61], ["2 C, 2 Ti", 2.5], ["1 N, 3 Ti", 2.86], ["1 N, 4 Ti", 3.57], ["2 N, 4 Ti", 3.17], ["1 C, 2 N, 4 Ti", 3.43]], "one_period_of_the_chain": [{"from": "1 N, 2 Ti", "site_eV": 2.57, "jump_Å": 1.9, "through": "1 N, 2 Ti", "converged_saddle_eV": 2.66}, {"from": "1 C, 4 Ti", "site_eV": 1.59, "jump_Å": 0.0, "through": "1 C, 4 Ti", "top_eV": 1.56}, {"from": "1 C, 4 Ti", "site_eV": 1.47, "jump_Å": 1.4, "through": "1 C, 3 Ti", "rough_path's_top_eV": 1.62}, {"from": "1 C, 4 Ti", "site_eV": 1.67, "jump_Å": 2.6, "through": "1 C, 3 Ti", "top_eV": 1.93}, {"from": "1 C, 3 Ti", "site_eV": 1.29, "jump_Å": 1.2, "through": "1 C, 4 Ti", "rough_path's_top_eV": 2.35}, {"from": "2 C, 4 Ti", "site_eV": 1.47, "jump_Å": 0.4, "through": "1 C, 4 Ti", "top_eV": 1.56}, {"from": "1 C, 4 Ti", "site_eV": 1.26, "jump_Å": 0.8, "through": "1 C, 4 Ti", "rough_path's_top_eV": 2.71}, {"from": "1 C, 1 N, 4 Ti", "site_eV": 1.98, "jump_Å": 1.1, "through": "1 N, 3 Ti", "top_eV": 3.12}, {"from": "1 C, 1 N, 5 Ti", "site_eV": 1.6, "jump_Å": 0.0, "through": "1 C, 1 N, 5 Ti", "top_eV": 1.59}, {"from": "1 C, 1 N, 5 Ti", "site_eV": 1.62, "jump_Å": 0.2, "saddle": "none on the potential"}, {"from": "1 C, 1 N, 4 Ti", "site_eV": 1.99, "jump_Å": 0.3, "through": "1 C, 1 N, 4 Ti", "top_eV": 2.43}, {"from": "1 C, 1 N, 4 Ti", "site_eV": 1.97, "jump_Å": 0.1, "through": "1 C, 1 N, 4 Ti", "top_eV": 2.51}, {"from": "1 C, 1 N, 4 Ti", "site_eV": 1.72, "jump_Å": 0.0, "through": "1 C, 1 N, 4 Ti", "top_eV": 1.67}, {"from": "1 C, 1 N, 4 Ti", "site_eV": 1.53, "jump_Å": 1.6, "through": "1 N, 1 Ti", "top_eV": 2.83}, {"from": "1 C, 1 N, 2 Ti", "site_eV": 2.38, "jump_Å": 0.2, "through": "1 C, 1 N, 2 Ti", "top_eV": 2.63}, {"from": "1 C, 1 N, 2 Ti", "site_eV": 2.38, "jump_Å": 1.5, "through": "1 N, 3 Ti", "top_eV": 2.5}, {"from": "1 N, 3 Ti", "site_eV": 2.19, "jump_Å": 0.3, "through": "1 N, 3 Ti", "top_eV": 2.28}, {"from": "1 C, 1 N, 3 Ti", "site_eV": 1.77, "jump_Å": 1.9, "through": "1 N, 3 Ti", "rough_path's_top_eV": 2.42}, {"from": "1 C, 1 N, 4 Ti", "site_eV": 0.65, "jump_Å": 1.4, "through": "1 N, 3 Ti", "top_eV": 1.59}, {"from": "2 N, 2 Ti", "site_eV": 1.49, "jump_Å": 1.1, "through": "2 N, 2 Ti", "rough_path's_top_eV": 2.94}, {"from": "2 N, 4 Ti", "site_eV": 2.2, "jump_Å": 2.1, "through": "1 N, 4 Ti", "rough_path's_top_eV": 2.86}, {"from": "1 N, 3 Ti", "site_eV": 2.36, "jump_Å": 1.2, "through": "1 N, 3 Ti", "top_eV": 2.56}]}}}}, "doubts": ["The chain is one on which the added C atom itself travels. Trading places with the host's own C wasn't searched, and may be easier.", "Some of these results are doubtful; see the notes after them."], "notes_on_the_results": {"doubts": ["In cell 1, some or all of the glass's moves at the lowest site lead, without the guest, to a state 0.15 eV lower in r²SCAN. That energy counts from the lower glass, and the values that rest on it are unsure by as much.", "In cell 1, at the lowest site one of the host's C atoms has moved 1.6 Å, to another place. The search can miss lower sites of that sort, and the way to this one wasn't calculated.", "In cell 2, some or all of the glass's moves at the highest saddle lead, without the guest, to a state 0.02 eV lower in r²SCAN. That energy counts from the lower glass, and the values that rest on it are unsure by as much.", "In cell 2, at the lowest site one of the host's N atoms has moved 1.7 Å, to another place. The search can miss lower sites of that sort, and the way to this one wasn't calculated.", "In cell 3, at the lowest site one of the host's N atoms has moved 2.6 Å, to another place. The search can miss lower sites of that sort, and the way to this one wasn't calculated.", "In cell 3, DFT didn't join one of the chain's converged saddles to both sites of its hop, so that hop may have a higher one."]}, "run_times": ["r²SCAN relaxation of the glass alone, in VASP, 3 runs (120 atoms): 611 to 704 s each on 16 vCPUs (AMD EPYC).", "a map of the guest's sites and hops on the learned potential PET-MAD-S 1.6, 3 runs (121 atoms): 7,954 to 11,114 s each on 32 vCPUs (AMD EPYC, Intel Xeon).", "r²SCAN single points, relaxations and vibrations at the guest's sites, in VASP, 5 runs (121 atoms): 2,492 to 3,528 s each on 32 vCPUs (AMD EPYC, Intel Xeon).", "final r²SCAN single point without spin, in VASP, 12 runs (120 to 121 atoms): 821 to 1,534 s each on 32 vCPUs (AMD EPYC, Intel Xeon).", "final r²SCAN single point with spin, in VASP, 3 runs (120 atoms): 2,010 to 3,174 s each on 32 vCPUs (AMD EPYC).", "r²SCAN single points with and without spin, in VASP, 9 runs (120 to 121 atoms): 520 to 739 s each on 16 vCPUs (AMD EPYC, Intel Xeon).", "final PBEsol single point without spin, in VASP, 12 runs (120 to 121 atoms): 338 to 703 s each on 32 vCPUs (AMD EPYC, Intel Xeon).", "final RPBE single point without spin, in VASP, 12 runs (120 to 121 atoms): 397 to 691 s each on 32 vCPUs (AMD EPYC, Intel Xeon).", "r²SCAN relaxation of the glass with its guest taken out, in VASP, 9 runs (120 atoms): 723 to 1,551 s each on 16 vCPUs (AMD EPYC, Intel Xeon).", "r²SCAN single points, saddles and vibrations along the guest's chains of hops, in VASP, 3 runs (121 atoms): 13,644 to 31,817 s each on 32 vCPUs (AMD EPYC, Intel Xeon).", "the guest in the host's atoms' places, on the learned potential PET-MAD-S 1.6, 3 runs (121 atoms): 2,370 to 4,687 s each on 32 vCPUs (Intel Xeon).", "r²SCAN single points of the guest's gas or crystal, in VASP (2 atoms): 66 s on 16 vCPUs (AMD EPYC).", "PBEsol single points of the guest's gas or crystal, in VASP (2 atoms): 42 s on 16 vCPUs (AMD EPYC).", "RPBE single points of the guest's gas or crystal, in VASP (2 atoms): 51 s on 16 vCPUs (AMD EPYC)."]}